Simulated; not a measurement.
{"formula": "Tl4SIF", "space_group": "P2_1/m", "property": "electric field gradients and quadrupole couplings", "method": {"name": "r²SCAN+rVV10", "program": "dft", "known_error": "In our tests on 74 crystals, 83 quadrupole couplings of various elements lay typically 10% from the measured ones, and within 25% four times in five, though small ones can be far off."}, "notes": ["The gradients are for atoms at rest. Vzz is the tensor's principal value of largest size. A coupling is the size of eQVzz/h, for the isotope's tabulated quadrupole moment Q (Stone, IAEA, INDC(NDS)-0833, 2021). A site's number counts its element's sites in the structure's order.", "Spin–orbit coupling is left out, which can move the gradients at and beside Tl and I. In our tests it moved some heavy elements' by next to nothing, and Bi's in Bi₂Se₃ by over half.", "We haven't compared a gradient at Tl1, Tl2 and Tl3 with measurement, so the known error doesn't cover it.", "The remaining notes are on the crystal's structure and ground state.", "Without spin–orbit coupling, the gap in r²SCAN+rVV10 of a halide of Tl or Pb is typically about 10% too narrow.", "With spin–orbit coupling a gap in r²SCAN+rVV10 is usually too narrow, so it needn't be nearer the real one than the gap without."], "caution": "Some of these results are doubtful; see the notes after them.", "values": {"sites": {"Tl1": {"Vzz_1e21_V_per_m2": -30.5, "asymmetry": 0.68}, "Tl2": {"Vzz_1e21_V_per_m2": -8.81, "asymmetry": 0.28}, "Tl3": {"Vzz_1e21_V_per_m2": 10.9, "asymmetry": 0.6}, "S": {"Vzz_1e21_V_per_m2": -1.29, "asymmetry": 0.48, "isotope": "33S", "quadrupole_coupling_size_MHz": 2.17, "highest_NQR_line_MHz": 1.13}, "I": {"Vzz_1e21_V_per_m2": -3.92, "asymmetry": 0.98, "isotope": "127I", "quadrupole_coupling_size_MHz": 65.1, "highest_NQR_line_MHz": 17.3}, "F": {"Vzz_1e21_V_per_m2": 1.49, "asymmetry": 0.78}}}, "structure": {"cell": {"a": 6.426, "b": 6.881, "c": 9.698, "beta": 104.66}, "sites": [["Tl", "2e", 0.1354, 0.25, 0.0581], ["Tl", "2e", 0.7672, 0.25, 0.6151], ["Tl", "4f", 0.3838, 0.5091, 0.7766], ["S", "2e", 0.6872, 0.25, 0.9798], ["I", "2e", 0.1415, 0.25, 0.4197], ["F", "2e", 0.113, 0.25, 0.7953]], "relaxed_in": "r²SCAN+rVV10", "starting_structure": "a calculated one from the Alexandria database"}, "ground_state": {"method": "r²SCAN+rVV10", "program": "dft", "energy_above_hull_meV_per_atom": 42, "magnetic_order": "none"}, "notes_on_the_results": {"notes": ["By Löwdin's projections, I's p orbital along the axis of Vzz holds 1.76 electrons, and the two across it 1.73 each on average. These counts move charge from anions to cations, so they compare only between sites with like neighbours, and to about 0.03 electron. In our tests an imbalance of under 0.2 electron followed the gradient poorly.", "Where the asymmetry is near 1, Vzz's sign and axis say little."]}, "run_times": {"this_property": ["r²SCAN+rVV10 single point with electric field gradients (14 atoms, 90 k-points): 12 s on 16 vCPUs (Intel Xeon).", "r²SCAN+rVV10 single point (14 atoms, 90 k-points): 23 s on 16 vCPUs (Intel Xeon).", "Together these used 9.3 vCPU-minutes."]}}